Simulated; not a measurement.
{"formula": "Cs2LiVS4", "space_group": "Fddd", "property": "electric field gradients and quadrupole couplings", "method": {"name": "r²SCAN+rVV10", "program": "dft", "known_error": "In our tests on 74 crystals, 83 quadrupole couplings of various elements lay typically 10% from the measured ones, and within 25% four times in five, though small ones can be far off."}, "notes": ["The gradients are for atoms at rest. Vzz is the tensor's principal value of largest size. A coupling is the size of eQVzz/h, for the isotope's tabulated quadrupole moment Q (Stone, IAEA, INDC(NDS)-0833, 2021).", "The remaining notes are on the crystal's structure and ground state.", "The gap in r²SCAN+rVV10 is typically 20 to 30% too narrow, by our tests."], "values": {"sites": {"Cs": {"Vzz_1e21_V_per_m2": 2.59, "asymmetry": 0.34, "isotope": "133Cs", "quadrupole_coupling_size_MHz": 0.215, "highest_NQR_line_MHz": 0.045}, "Li": {"Vzz_1e21_V_per_m2": -0.055, "asymmetry": 0.36, "isotope": "7Li", "quadrupole_coupling_size_MHz": 0.053, "highest_NQR_line_MHz": 0.027}, "V": {"Vzz_1e21_V_per_m2": 0.38, "asymmetry": 0.23, "Vzz_axis": "along c", "isotope": "51V", "quadrupole_coupling_size_MHz": 0.478, "highest_NQR_line_MHz": 0.102}, "S": {"Vzz_1e21_V_per_m2": 1.37, "asymmetry": 0.05, "isotope": "33S", "quadrupole_coupling_size_MHz": 2.31, "highest_NQR_line_MHz": 1.15}}}, "structure": {"origin_choice": 2, "cell": {"a": 5.831, "b": 13.601, "c": 24.207}, "sites": [["Cs", "16g", 0.125, 0.125, 0.4475], ["Li", "8a", 0.125, 0.125, 0.125], ["V", "8b", 0.125, 0.125, 0.625], ["S", "32h", 0.0921, 0.2847, 0.9257]], "relaxed_in": "r²SCAN+rVV10", "starting_structure": "a measured one from the Crystallography Open Database"}, "ground_state": {"method": "r²SCAN+rVV10", "program": "dft", "energy_above_hull_meV_per_atom": 0, "magnetic_order": "none"}, "notes_on_the_results": {"notes": ["By Löwdin's projections, V's d orbitals hold 3.71 electrons, and dxy + dx²−y² − (dxz + dyz)/2 − dz² is +0.01, with z along the axis of Vzz. These counts move charge from anions to cations, so they compare only between sites with like neighbours, and to about 0.03 electron. A positive imbalance makes Vzz more positive, but uneven p orbitals, which aren't counted, often outweigh it."]}, "run_times": {"this_property": ["r²SCAN+rVV10 single point with electric field gradients (16 atoms, 80 k-points): 9 s on 16 vCPUs (AMD EPYC).", "r²SCAN+rVV10 single point (16 atoms, 80 k-points): 12 s on 16 vCPUs (AMD EPYC).", "Together these used 5.6 vCPU-minutes."]}}